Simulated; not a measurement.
{"formula": "PbIn2Cl4", "space_group": "Pbam", "property": "relaxed structure and formation energy", "method": {"name": "r²SCAN+rVV10", "program": "dft"}, "notes": ["A learned potential took the relaxation's first steps, and DFT finished it. No distortion of lower symmetry was looked for, except any that an order of spins or orbitals brings, so the crystal may be unstable against one.", "The values with spin–orbit coupling rest on a further run, with no atom moved. All the others leave it out. In our tests on four compounds of Pb, formation energies lay 0.12 eV per atom below measured enthalpies on average without the coupling, and 0.03 below with it.", "The hull is built from a list of measured and predicted phases of these elements, in the same method. Most of those were relaxed by a learned potential and then loosely by DFT, which in a few left the potential's cell as it was.", "Without spin–orbit coupling, which lowers free atoms of Tl, Pb, Bi and Po, the cohesive energy is too high.", "A label such as Cl1 counts that element's sites, in the structure's order.", "The formation energy is relative to fcc Pb, fcc In and Cl₂ molecules.", "Our list of phases has no other structure of this formula, so none was compared.", "Without spin–orbit coupling, the gap in r²SCAN+rVV10 of a halide of Tl or Pb is typically about 10% too narrow.", "With spin–orbit coupling a gap in r²SCAN+rVV10 is usually too narrow, so it needn't be nearer the real one than the gap without."], "structure": {"cell": {"a": 8.245, "b": 12.388, "c": 4.309}, "sites": [["Pb", "2a", 0, 0, 0], ["In", "4h", 0.0724, 0.3165, 0.5], ["Cl", "4g", 0.1392, 0.7882, 0], ["Cl", "4h", 0.2022, 0.0793, 0.5]], "relaxed_in": "r²SCAN+rVV10", "before_relaxation": {"source": "a calculated one from the Alexandria database", "space_group": "Pbam", "cell": {"a": 8.244, "b": 13.091, "c": 4.434}, "sites": [["Pb", "2a", 0, 0, 0], ["In", "4h", 0.0631, 0.3043, 0.5], ["Cl", "4g", 0.149, 0.7992, 0], ["Cl", "4h", 0.2045, 0.0731, 0.5]]}}, "values": {"formation_energy_eV_per_atom": -1.148, "energy_above_hull_meV_per_atom": 57, "cohesive_energy_eV_per_atom": 3.1, "band_gap_eV": 2.45, "gap_is_direct": true, "least_direct_gap_eV": 2.45, "density_g_per_cm3": 4.37, "volume_Å3_per_atom": 31.44, "magnetic_order": "none", "formation_energy_with_spin_orbit_eV_per_atom": -1.098, "band_gap_with_spin_orbit_eV": 2.14, "least_direct_gap_with_spin_orbit_eV": 2.3, "dimensions_of_bonding": 3, "is_polar": false, "nearest_neighbours_Å": {"Pb–Cl": 2.86, "In–Cl": 3.06}, "neighbours": {"Pb": "6 Cl (2 at 2.86 and 4 at 2.90 Å) [PbCl₆ octahedron, angles 84 to 96°]", "In": "6 Cl at 3.06 to 3.31 Å [1 more Cl at 3.75 Å]", "Cl1": "1 Pb at 2.86 Å and 4 In (2 at 3.06 and 2 at 3.23 Å)", "Cl2": "2 Pb at 2.90 Å and 2 In at 3.13 and 3.31 Å"}, "lowest_mixture_of_other_formulas": [{"formula": "In7Cl9", "space_group": "Pa-3", "share_of_atoms": 0.508, "formation_energy_eV_per_atom": -1.137, "structure_is_from": "the Materials Project"}, {"formula": "PbCl2", "space_group": "Pnma", "share_of_atoms": 0.429, "formation_energy_eV_per_atom": -1.464, "structure_is_from": "the Materials Project"}, {"formula": "In", "share_of_atoms": 0.064}], "energy_above_that_mixture_meV_per_atom": 57}, "notes_on_the_results": {"notes": ["Through its 6 Cl, Pb shares edges with 2 Pb and 4 In, and corners with 8 In. Through its 6 Cl, In shares faces with 2 In, edges with 2 Pb and 2 In, and corners with 4 Pb and 4 In (In–Cl–In 159°).", "No moments survive from a start with parallel spins.", "The band gap is direct, at the zone-boundary point k = (0, 0, 0.5). Here k is in the reciprocal axes of the conventional cell."], "on_the_method": {"known_error": "On compounds with a large volume per atom in our tests, it missed measured formation enthalpies by 0.06 eV per atom and volumes by 1.7% on average. Its competing phases and elements may have used any of our builds. Put on one zero, their energies agreed within 0.13 meV per atom in nine of ten, but about one magnetic run in fifty ended in another state."}}, "run_times": {"relaxation_and_ground_state": ["The learned potential PET-MAD, first guess at the structure, which DFT may not use (14 atoms): 15 s on 4 vCPUs (Intel Xeon).", "r²SCAN+rVV10 single point (14 atoms, 30 k-points, spin-polarised): 3 s on one H100 GPU.", "r²SCAN+rVV10 single point (14 atoms, 16 k-points): 10 s on 4 vCPUs (Intel Xeon 6975P-C).", "r²SCAN+rVV10 relaxation (14 atoms, 30 k-points, 7 steps): 53 s on 4 vCPUs (Intel Xeon Platinum 8259CL).", "r²SCAN+rVV10 relaxation (14 atoms, 135 k-points, 2 steps): 3 s on one H100 GPU.", "r²SCAN+rVV10 single point with band energies, 2 runs (14 atoms, 30 k-points): 17 s (bands at 49 k-points) and 23 s (bands at 12 k-points) on 4 vCPUs (Intel Xeon).", "r²SCAN+rVV10 single point with band energies, 2 runs (14 atoms, 30 k-points): 4 s (bands at 15 k-points) and 8 s (bands at 11 k-points) on 16 vCPUs.", "r²SCAN+rVV10+SOC single point with band energies (14 atoms, 16 k-points, bands at 9 k-points): 33 s on 4 vCPUs (Intel Xeon Platinum 8259CL).", "r²SCAN+rVV10+SOC single point with band energies (14 atoms, 16 k-points, with a search for the band edges over many further k-points): 12 s on 16 vCPUs (AMD EPYC).", "Together these used 16 vCPU-minutes and 6 s of an H100."]}}